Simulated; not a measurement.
{"film": "TiAl", "face": "γ-TiAl(110)", "precursor": "TiBr4", "co_reactants": ["Al(N(CH3)2)3", "H2"], "about": "A calculated cycle of thermal atomic layer deposition (ALD), in growth on one face of the film itself, so it says nothing of nucleation on another material. Its values are calculated, and use a measurement only where they say so. The precursor and the process may never have been tried, and volatility wasn't calculated. * marks an adsorbed species, (g) a gas and (s) a solid. Formulas show which atoms are joined, and no multiple bonds.", "caveat": "In rev-vdW-DF2's tests of this slab with Cl, CO and an adatom, a finer k-mesh than the energies' moved an energy of adsorption by up to 0.02 eV (1.3%), a wider cell (where the site was the same) by 0.02 eV (1.4%), and more held layers by 0.09 eV (6.0%), where the percentages are of those energies' mean size. The film is taken to be this form of the crystal, though it may grow in another, or be amorphous. The clean slab has no moment in rev-vdW-DF2, but r²SCAN+rVV10 has a magnetic state that is 5 meV an atom lower, which isn't used.", "series": ["Thermal ALD on γ-TiAl(110) with Al(N(CH3)2)3 and then H2, in which the metal's precursor changes", "Thermal ALD on γ-TiAl(110) from TiBr4, in which the co-reactant changes", "Thermal ALD from TiBr4 and Al(N(CH3)2)3 and then H2, in which the film or its face changes"], "conditions": "TiBr4 at 10 Pa for 2 s, then Al(N(CH3)2)3 at 100 Pa for 10 s, then H2 at 100 Pa for 10 s, each followed by 5 s in vacuum. Single Al(N(CH3)2)3 units are in equilibrium with larger molecules, which are taken to land as such units with no barrier.", "method": {"slab": "The slab was cut from the crystal at rev-vdW-DF2's lattice (a = 2.808, c = 4.064 Å), and is 8.4 Å thick, with its lowest 57% of atoms held and Al outermost. Its indices are those of the usual four-atom cell, whose a is √2 times that one. In rev-vdW-DF2 it had the lowest surface energy, by only 1 to 3%, of 8 endings of 5 low-index faces that aren't polar, each in its smallest cell, at chemical potentials midway between those of the film's equilibria with its two neighbouring solids.", "dft": "Plane-wave PAW DFT in our DFT code. Each adsorbed fragment and each step was calculated alone on a slab about 11 to 14 Å wide. Learned potentials proposed poses and paths, and rev-vdW-DF2 gave the structures and the adsorbates' harmonic vibrations. r²SCAN+rVV10, optB88-vdW and RPBE are single points on those. optB88-vdW is close kin to rev-vdW-DF2, so their agreement shows little. RPBE has no dispersion, and can leave a molecule unbound on those structures, which acts as a false barrier to its landing, so its kinetics means little for bulky precursors. r²SCAN+rVV10 would make this slab a magnet, so for states with a moment it ran without spin, and rev-vdW-DF2's change with spin was added. ", "network": "The steps were listed by rule: the loss of each ligand, the scissions of small fragments, chosen transfers of H and of ligands, and the ways to volatile products. A step outside that list may be faster. A metal complex or silane that any of our cycles doses is taken only in the pose in which it lands, even where a step makes it on the face. Some have a form that is lower by 0.2 to about 2 eV, so such a step can be far too slow. A larger ligand breaks down only by the one or two routes that a rough search with the learned potential PET-MAD found easiest, and takes H in one order. That choice matters: for one Ru precursor, adding other cycles' carbon fragments cut the growth 7 to 600 times, and the precursor's own deposition thousands of times. The co-reactant by itself runs on all this cycle's steps, which depend on the precursor's ligands, so its own deposit, and whether growth counts as self-limited, can differ greatly between cycles on one face.", "rates": "Harmonic transition-state theory, on the adsorbates' own modes less a saddle's lowest, with those under 50 cm⁻¹ raised to that, and ideal gases with their full entropy. There's no tunnelling, and equivalent paths count once. Diffusion and a molecule's landing in its adsorbed state are assumed to have no barrier. An atom joins or leaves a solid, with no barrier, as a bare adatom. On a flat face a lone one usually lies well above the solid, so the last ligand may leave more easily at a real step or island. A metal atom can also do so with one of the face's O, as at a kink, and in a further run with one halogen. Either can give etching, which may or may not be real. Where DFT's layers of a compound film's own elements, or of Al or Zn, gather into islands, atoms also pass straight between those and the solids, which can speed etching as well as growth, though a step's values are a lone adatom's. Other atoms first have to leave theirs.", "simulation": "Our own mean-field rate equations, with 15 sites a nm² and nothing fitted to measurements, ran from the clean face for up to 100 cycles. Residues can go on building up for thousands, so even a growth that isn't marked as still changing may later fall, or stop. By-products never return, one with a metal, Si or B but no C or H leaves no faster than its vapour pressure in that functional allows (where it isn't also a reactant, and the calculated solids and 100 Pa of O2 can make it up; RPBE's is often many powers of ten above the others', and can give false etching), and the face keeps its structure. In a cycle, residues stay on top and block the face, and a solid that their chemical potentials favour is only noted. The precursor was also run by itself, on the steps that all its cycles on this face share, and once more with its metal's carbides, nitrides, oxides and phosphides free to grow and one atomic layer of the film within reach. Any carbon of its own can also become graphite, with no barrier, in a third such run, and in no other. In those three its own O, and its N except on a nitride, are crowded as its other fragments are. No other solid has a surface of its own, so the model can miss the growth of an oxide that ends a real window. The cycles ended sooner only where they repeated exactly, or were very slow to integrate. Any others are marked as still changing if their deposit varied by over 5% plus 0.005 atoms a nm² in the last 30, unless they swing. A swing's mean can depend on the time steps. The metal and each calculated compound of the film's two elements can grow, with no barrier to nucleation or to mixing, though a bare metal atom reaches a compound only through its pure solid, and one atomic layer of the earlier film can react in each cycle, or in the whole of a reactant's run by itself. Many windows rest on that depth. Bare foreign adatoms that are under 1e-20 a site name no solid, unless the face also holds islands of them, or bare carbon chains.", "crowding": "A fragment's binding weakens as in DFT's layers of it, or of one with the same two or more atoms other than H, and steeply beyond the densest, which a small cell can make too sharp for a large ligand. Any other, and NH3, is raised by the layer's spreading pressure times its van der Waals footprint, and if it's volatile by at most its binding. Any attraction in DFT's layers is left out, unless single atoms gather into islands. A gas with a calculated vapour pressure counts as volatile above 1e-4 Pa, a sharp switch that can itself start or stop the growth. Only this cycle's own layers lend their curves, so another cycle on this face may crowd the same fragment differently. A molecule that may lie on top of the layer takes almost no room, so one that evaporates slowly can pile up past a layer. A metal complex's saddle is raised as its reactants are, and any other by the mean of its two sides. There are no hydrogen bonds between unlike species, so NH3 and H2O are hindered too much. In 5678 of our rev-vdW-DF2 calculations of a fragment or a saddle in a layer of another, made after this rule was chosen, the mean rise was 0.52 eV, and 0.80 eV by this rule, whose mean error was 0.50 eV (77% of the rises' mean size). 40% of those layers were of O, CO, Cl or F, and 75% on pure metals. A full layer can jam, since a step's products need their whole size in it, which can give a false lack of growth. Growth can be very sensitive to those sizes: making one residue 7% smaller cut one cycle's a hundredfold, and giving fragments that differ only in H their own sizes, in place of one, moved some onsets by over 200 K, in several functionals alike. The model also assumes that H crowds only H, that bare metal atoms crowd only each other, that a co-reactant's own O, N, halogen, Si, B, Al or Zn species crowd only each other (but for O beside a halide or oxide precursor), and that all the rest crowd each other. In DFT's layers those groups do crowd each other. The assumption stands in for a real layer's defects and for reactions on top of it, so the groups' amounts can add up to more than a real face holds. One further run has a single group. Where a layer was calculated in two cells, and its lone fragment binds more strongly in the wider one than in the narrower, that gain is left out, as is any smaller repulsion."}, "checks_against_measurements": ["This model missed our pass mark against published processes (70% of each outcome right, and temperatures within 50 K, better than guessing their median and 75% in order). So did an earlier version, whose cases guided its changes. It ran at its own doses, on flat faces, and is fitted to no case, but wasn't built blind to any. Growth counted, self-limited or not, at any temperature that the paper tried, unless one foreign solid stayed favoured. The figures are rev-vdW-DF2's. Its new cases are too few for a pass. Of 6 processes that grew the metal, it grew it in 3, but all of those are just old cases with one more dose. In 6 that grew an oxide or a nitride, it grew no metal, but nothing else either. For 7 precursors, its temperatures of decomposition were a mean 219 K from the published ones (42% of the absolute temperature; +162 K with its sign), or 120 K (23%; +40 K) if their carbon can become graphite, against 85 K for guessing their median. Many of the published ones are only upper bounds, and one is disputed. On the old cases, which are no test of the changes, it grew the metal in 19 of the 24 that did (RPBE in 4, and rev-vdW-DF2 in 2 if every adsorbate crowds every other), and wrongly in 3 of the 11 that didn't. It was off by 78 K (16%; +58 K) in 18 lowest reported temperatures of growth, against 47 K for guessing, and by 267 K (50%; +255 K) in 8 of decomposition, or 126 K (24%; +37 K) with graphite, against 86 K. Temperatures outside 50 to 650 °C count as those ends, and without graphite 9 of the 15 precursors didn't decompose below 650 °C. Most of the processes that grew the metal burn the ligands of Ru, Rh or Ir, and none confirms the model's growth from a chloride, or of a silicide or an aluminide.", "Against the tabulated enthalpies of 26 whole reactions of 12 precursors (halides, carbonyls and RuO₄), for each molecule of precursor, the mean absolute error was 1.57 eV (47% of the mean size) in rev-vdW-DF2, 1.59 (47%) in r²SCAN+rVV10, 1.94 (57%) in optB88-vdW and 1.76 (52%) in RPBE. Every one was too far uphill in every method, so the methods' spread doesn't show this error. VASP repeated three of them in all but RPBE, and was a further 0.05 to 0.36 eV uphill (2% to 13% of the error). In rev-vdW-DF2, 93 differences between them of over 0.3 eV (5.1 on average) were 15% off, and 95% had the right sign. So rev-vdW-DF2 missed our pass mark (0.5 eV and 15%). For 3 that burn two precursors' ligands, the mean absolute error was 5.53 eV (8.9% of the mean size) in rev-vdW-DF2, 4.46 (7.1%) in r²SCAN+rVV10, 5.67 (9.1%) in optB88-vdW and 4.88 (7.8%) in RPBE. So rev-vdW-DF2 missed our pass mark (the same).", "Against 15 barriers of small molecules on Ru, Rh, Ir and NiAl, derived from measurements (three are those of functionals that match molecular beams, one of them RPBE), the mean absolute error was 0.41 eV (46% of the mean size) in rev-vdW-DF2, 0.50 (55%) in r²SCAN+rVV10, 0.35 (39%) in optB88-vdW and 0.16 (18%) in RPBE. On average rev-vdW-DF2 put the 7 from the gas 0.56 eV (77%) too low, the 5 splittings on the surface 0.29 eV (31%) too low and the 3 recombinations 0.28 eV (22%) too high. In rev-vdW-DF2, 29 differences between them of over 0.2 eV (0.87 on average) were 58% off, and 86% had the right sign. So rev-vdW-DF2 missed our pass mark (0.2 eV and 25%, with differences under 50% off and 85% right in sign). RPBE met it. Trends between faces are barely tested. No measured case had a halogen, a precursor or a large ligand, or was on Mo or a silicide.", "Against 9 binding energies of H, O and small molecules on Ru, Rh and Ir, derived from measurements, the mean absolute error was 0.33 eV (29% of the mean size) in rev-vdW-DF2, 0.49 (43%) in r²SCAN+rVV10, 0.33 (29%) in optB88-vdW and 0.29 (25%) in RPBE. In rev-vdW-DF2, all of them were too strong. RPBE's error is mostly that of NH₃ and two alkanes, which it binds too weakly or not at all. In rev-vdW-DF2, 7 differences between them of over 0.2 eV (0.61 on average) were 25% off, and 100% had the right sign. So rev-vdW-DF2 missed our pass mark (0.2 eV and 25%, with differences under 50% off and 85% right in sign). Trends between faces are barely tested. No measured case had a halogen, a precursor or a large ligand, or was on Mo or a compound."], "this_network": {"fragments": 68, "steps": {"with a saddle": 104, "with no saddle on their lowest proposed path": 3, "with an estimated top": 4, "dropped, since a fragment of theirs falls apart by itself": 1}, "layers": 15}, "how_steps_are_given": "Each functional's list is the reaction energy and the barrier (electronic, in eV), and log10 of the rate constant per second at 200, 300 and 400 °C. All are for the bare face, and count from reactants that lie apart, so crowding changes them. A rate is the constant times each reactant's coverage, and a landing's is for one site at its dose's pressure. The bonds and the prefactor are rev-vdW-DF2's, and the prefactor goes with the electronic barrier at 300 °C. The lists of fastest steps rank only scissions, chosen transfers and desorption, and not additions or most other reverse steps, which may be faster.", "cycle": {"simulation": "rev-vdW-DF2's at 400 °C", "outcome": "etching, with solid C favoured; a dose converts or removes nearly all of the main solid within reach, so the amounts may depend on that assumed depth", "route": "A closed route for one unit of film, which doesn't run at any useful rate. It's pieced together from the commonest steps in any of that simulation's cycles, with a preference for taking up a co-reactant and for ordinary by-products. On balance this route takes up no H2.", "net": {"reaction": "7/6 [Al(N(CH3)2)3]2(g) + TiBr4(g) → TiAl(s) + 4/3 AlBr3(g) + 7 CH3NCH2(g) + 7/2 H2(g)", "electronic energy, and free energy at 200, 300 and 400 °C with each gas at 1 bar, in eV": {"rev-vdW-DF2": [12.42, 3.85, 2.34, 0.83], "r²SCAN+rVV10": [13.63, 5.05, 3.55, 2.04], "optB88-vdW": [12.89, 4.31, 2.81, 1.29], "RPBE": [9.23, 0.65, -0.85, -2.36]}, "agreement": "The functionals disagree on the sign at 300 °C, where they differ by up to 4.40 eV, or 184% of its mean size.", "by_other_methods": {"about": "Enthalpy at 298 K, partly from measurement. The gases and the solid's free atoms are in each method, in Gaussians, with rev-vdW-DF2's vibrations. The atoms condense by their elements' measured enthalpies of sublimation (CRC Handbook, 2000), and a compound forms from its elements in rev-vdW-DF2. It has no spin–orbit coupling, whose lowering of a heavy atom would put deposition further downhill. No rate or simulation uses it. Against the tabulated enthalpies of 12 reductions of gaseous halides and oxides by H₂, the mean absolute error was 0.46 eV (20% of the mean size) in ωB97M-V, 0.55 (23%) in ωB97M(2) and 0.35 (15%) in CCSD(T). So ωB97M-V missed our pass mark (0.5 eV and 15%). On the 26 reactions by which the slabs' methods were checked, the mean absolute error was 0.72 eV (21% of the mean size) in ωB97M-V, 0.85 (25%) in ωB97M(2) and 0.32 (9.4%) in CCSD(T). On the 3 that burn ligands, the mean absolute error was 1.68 eV (2.7% of the mean size) in ωB97M-V, 1.68 (2.7%) in ωB97M(2) and 0.32 (2.1%) in CCSD(T) (on the 1 that gave a value). No scored case had Rh or Ir.", "enthalpy_at_25_°C_eV": {"ωB97M-V": 11.03, "ωB97M(2)": 11.57}}}, "doses": [{"dose": "TiBr4", "sum": "TiBr4(g) + 7/3 Al* → TiAl(s) + 4/3 AlBr3(g)", "steps": [{"step": "TiBr4(g) → TiBr4*", "rev-vdW-DF2": [-2.39, 0.0, 3.6, 3.6, 3.5], "r²SCAN+rVV10": [-2.56, 0.0, 3.6, 3.6, 3.5], "optB88-vdW": [-2.42, 0.0, 3.6, 3.6, 3.5], "RPBE": [-1.18, 0.0, 3.6, 3.6, 3.5]}, {"step": "TiBr4* + Al* → TiBr3* + AlBr*", "rev-vdW-DF2": [-0.52, 0.08, 11.6, 11.8, 11.9], "r²SCAN+rVV10": [-0.61, 0.11, 11.4, 11.6, 11.7], "optB88-vdW": [-0.52, 0.1, 11.4, 11.6, 11.8], "RPBE": [-0.79, 0.14, 11.0, 11.2, 11.4], "bonds_at_the_saddle": "Ti–Br 2.78 Å, Br–Al 2.83 Å", "log10_prefactor": 12.5}, {"step": "TiBr3* → TiBr2* + Br*", "rev-vdW-DF2": [0.26, 0.35, 8.8, 9.4, 9.9], "r²SCAN+rVV10": [0.3, 0.4, 8.2, 9.0, 9.5], "optB88-vdW": [0.25, 0.32, 9.1, 9.7, 10.1], "RPBE": [0.16, 0.23, 10.1, 10.5, 10.8], "bonds_at_the_saddle": "Ti–Br 4.32 Å", "log10_prefactor": 12.5}, {"step": "TiBr2* → TiBr* + Br*", "rev-vdW-DF2": [0.72, 0.82, 3.6, 5.2, 6.3], "r²SCAN+rVV10": [0.85, 0.96, 2.2, 3.9, 5.2], "optB88-vdW": [0.72, 0.8, 3.9, 5.3, 6.4], "RPBE": [0.69, 0.77, 4.2, 5.6, 6.7], "bonds_at_the_saddle": "Ti–Br 4.21 Å", "log10_prefactor": 12.4}, {"step": "TiBr* → Ti* + Br*", "rev-vdW-DF2": [0.86, 0.9, 2.6, 4.3, 5.5], "r²SCAN+rVV10": [0.97, 1.01, 1.5, 3.3, 4.7], "optB88-vdW": [0.87, 0.88, 2.8, 4.5, 5.6], "RPBE": [0.9, 0.9, 3.0, 4.6, 5.7], "bonds_at_the_saddle": "Ti–Br 4.16 Å", "log10_prefactor": 12.2}, {"step": "Al* + Br* → AlBr*", "times": "1/3", "rev-vdW-DF2": [-0.79, 0.08, 11.3, 11.4, 11.5], "r²SCAN+rVV10": [-0.95, 0.09, 11.1, 11.3, 11.4], "optB88-vdW": [-0.79, 0.07, 11.3, 11.5, 11.6], "RPBE": [-0.89, 0.09, 11.2, 11.3, 11.5], "bonds_at_the_saddle": "Al–Br 3.62 Å", "log10_prefactor": 12.1}, {"step": "AlBr* + Br* → AlBr2*", "times": "4/3", "rev-vdW-DF2": [-0.22, 0.08, 11.4, 11.6, 11.7], "r²SCAN+rVV10": [-0.24, 0.09, 11.3, 11.5, 11.6], "optB88-vdW": [-0.21, 0.07, 11.5, 11.6, 11.7], "RPBE": [-0.18, 0.11, 11.1, 11.3, 11.4], "bonds_at_the_saddle": "Al–Br 3.27 Å", "log10_prefactor": 12.2}, {"step": "AlBr2* + Br* → AlBr3*", "times": "4/3", "rev-vdW-DF2": [-0.03, 0.05, 11.7, 11.8, 11.8], "r²SCAN+rVV10": [-0.06, 0.05, 11.7, 11.8, 11.8], "optB88-vdW": [-0.03, 0.04, 11.7, 11.8, 11.9], "RPBE": [0.03, 0.12, 10.9, 11.1, 11.3], "bonds_at_the_saddle": "Al–Br 3.06 Å", "log10_prefactor": 12.2}, {"step": "AlBr3* → AlBr3(g)", "times": "4/3", "rev-vdW-DF2": [2.12, 2.12, -5.0, -1.3, 1.3], "r²SCAN+rVV10": [2.23, 2.23, -6.2, -2.3, 0.5], "optB88-vdW": [2.1, 2.1, -4.8, -1.1, 1.4], "RPBE": [1.25, 1.25, 4.2, 6.3, 7.8], "log10_prefactor": 17.3}, {"step": "Ti* → Ti(s)", "reaction_energy_eV": {"rev-vdW-DF2": -0.58, "r²SCAN+rVV10": -0.61, "optB88-vdW": -0.57, "RPBE": -0.46}}, {"step": "3 Ti(s) + Al* → Ti3Al(s)", "times": "1/3", "reaction_energy_eV": {"rev-vdW-DF2": -1.37, "r²SCAN+rVV10": -1.55, "optB88-vdW": -1.34, "RPBE": -1.4}}, {"step": "1/2 Ti3Al(s) + Al* → 3/2 TiAl(s)", "times": "2/3", "reaction_energy_eV": {"rev-vdW-DF2": -0.91, "r²SCAN+rVV10": -1.05, "optB88-vdW": -0.88, "RPBE": -0.95}}]}, {"dose": "Al(N(CH3)2)3", "sum": "7/6 [Al(N(CH3)2)3]2(g) → 7/3 Al* + 7 CH3NCH2(g) + 7/2 H2(g)", "steps": [{"step": "[Al(N(CH3)2)3]2(g) → 2 Al(N(CH3)2)3*", "times": "7/6", "rev-vdW-DF2": [-3.52, 0.0, 4.7, 4.6, 4.3], "r²SCAN+rVV10": [-3.7, 0.0, 4.7, 4.6, 4.5], "optB88-vdW": [-3.47, 0.0, 4.7, 4.6, 4.5], "RPBE": [-1.21, 0.0, -0.3, -1.7, -2.7]}, {"step": "Al(N(CH3)2)3* → Al(N(CH3)2)2* + N(CH3)2*", "times": "7/3", "rev-vdW-DF2": [-0.35, 0.6, 6.1, 7.2, 8.0], "r²SCAN+rVV10": [-0.31, 0.66, 5.4, 6.6, 7.5], "optB88-vdW": [-0.3, 0.62, 5.8, 6.9, 7.8], "RPBE": [-0.44, 0.61, 5.9, 7.1, 7.9], "bonds_at_the_saddle": "Al–N 2.90 Å", "log10_prefactor": 12.4}, {"step": "Al(N(CH3)2)2* → Al(N(CH3)2)* + N(CH3)2*", "times": "7/3", "rev-vdW-DF2": [0.62, 1.17, 2.4, 4.5, 6.0], "r²SCAN+rVV10": [0.71, 1.26, 1.4, 3.7, 5.3], "optB88-vdW": [0.65, 1.15, 2.6, 4.7, 6.2], "RPBE": [0.68, 0.98, 4.4, 6.2, 7.5], "bonds_at_the_saddle": "Al–N 3.39 Å", "log10_prefactor": 14.8}, {"step": "Al(N(CH3)2)* → Al* + N(CH3)2*", "times": "7/3", "rev-vdW-DF2": [0.44, 1.0, 3.6, 5.4, 6.7], "r²SCAN+rVV10": [0.55, 1.17, 1.8, 3.9, 5.4], "optB88-vdW": [0.43, 0.98, 3.8, 5.6, 6.9], "RPBE": [0.53, 0.96, 4.0, 5.7, 7.0], "bonds_at_the_saddle": "Al–N 3.49 Å", "log10_prefactor": 14.2}, {"step": "N(CH3)2* → CH3NCH2* + H*", "times": "7", "rev-vdW-DF2": [0.08, 1.21, 1.8, 3.8, 5.2], "r²SCAN+rVV10": [0.04, 1.27, 1.1, 3.2, 4.7], "optB88-vdW": [0.16, 1.28, 1.1, 3.2, 4.6], "RPBE": [0.51, 1.42, -0.4, 1.9, 3.6], "bonds_at_the_saddle": "C–H 1.54 Å", "log10_prefactor": 14.4}, {"step": "CH3NCH2* → CH3NCH2(g)", "times": "7", "rev-vdW-DF2": [1.55, 1.55, 2.1, 4.9, 6.9], "r²SCAN+rVV10": [1.66, 1.66, 1.0, 3.9, 6.0], "optB88-vdW": [1.52, 1.52, 2.4, 5.1, 7.0], "RPBE": [0.44, 0.44, 13.0, 13.1, 13.1], "log10_prefactor": 18.5}, {"step": "2 H* → H2*", "times": "7/2", "rev-vdW-DF2": [1.09, 1.64, -3.6, -0.4, 1.8], "r²SCAN+rVV10": [1.23, 1.78, -5.1, -1.7, 0.7], "optB88-vdW": [1.04, 1.61, -3.3, -0.1, 2.0], "RPBE": [0.81, 1.47, -1.8, 1.0, 3.1], "bonds_at_the_saddle": "H–H 0.78 Å", "log10_prefactor": 14.0}, {"step": "H2* → H2(g)", "times": "7/2", "rev-vdW-DF2": [0.05, 0.05, 11.7, 11.6, 11.5], "r²SCAN+rVV10": [0.04, 0.04, 11.8, 11.7, 11.6], "optB88-vdW": [0.06, 0.06, 11.6, 11.5, 11.5], "RPBE": [0.0, 0.0, 12.2, 12.0, 11.9], "log10_prefactor": 12.0}]}]}, "competing_reactions": {"fastest_steps_of_each_reactant_and_ligand": {"TiBr4*": [{"step": "TiBr4* + Al* → TiBr3* + AlBr*", "values": "as above"}, {"step": "Al(N(CH3)2)2* + TiBr4* → Al(N(CH3)2)2Br* + TiBr3*", "rev-vdW-DF2": [0.02, 0.25, 9.8, 10.3, 10.6], "r²SCAN+rVV10": [0.03, 0.3, 9.3, 9.9, 10.3], "optB88-vdW": [-0.01, 0.23, 10.1, 10.5, 10.8], "RPBE": [0.02, 0.47, 7.5, 8.4, 9.0], "bonds_at_the_saddle": "Ti–Br 3.77 Å, Al–Br 3.16 Å", "log10_prefactor": 12.5}, {"step": "TiBr4* → TiBr3* + Br*", "rev-vdW-DF2": [0.27, 0.38, 9.0, 9.7, 10.2], "r²SCAN+rVV10": [0.34, 0.44, 8.4, 9.2, 9.8], "optB88-vdW": [0.27, 0.37, 9.1, 9.8, 10.3], "RPBE": [0.1, 0.29, 9.9, 10.5, 10.9], "bonds_at_the_saddle": "Ti–Br 4.35 Å", "log10_prefactor": 13.0}, {"step": "TiBr4* → TiBr4(g)", "rev-vdW-DF2": [2.39, 2.39, -7.3, -3.0, -0.1], "r²SCAN+rVV10": [2.56, 2.56, -9.1, -4.5, -1.3], "optB88-vdW": [2.42, 2.42, -7.6, -3.3, -0.3], "RPBE": [1.18, 1.18, 5.6, 7.6, 9.0], "log10_prefactor": 18.0}], "Al(N(CH3)2)3*": [{"step": "Al(N(CH3)2)3* → Al(N(CH3)2)2* + N(CH3)2*", "values": "as above"}, {"step": "Al(N(CH3)2)3* + TiBr4* → Al(N(CH3)2)3Br* + TiBr3*", "rev-vdW-DF2": [0.27, 0.95, 2.7, 4.5, 5.8], "r²SCAN+rVV10": [0.32, 1.03, 1.8, 3.8, 5.2], "optB88-vdW": [0.2, 0.86, 3.7, 5.3, 6.5], "RPBE": [0.28, 0.97, 2.5, 4.3, 5.6], "bonds_at_the_saddle": "Ti–Br 2.92 Å, Al–Br 3.02 Å", "log10_prefactor": 12.9}, {"step": "Al(N(CH3)2)3* → Al(N(CH3)2)3(g)", "rev-vdW-DF2": [2.71, 2.71, -8.3, -3.5, -0.1], "r²SCAN+rVV10": [2.9, 2.9, -10.4, -5.2, -1.6], "optB88-vdW": [2.75, 2.75, -8.8, -3.9, -0.4], "RPBE": [1.03, 1.03, 9.5, 11.3, 12.5], "log10_prefactor": 20.3}], "H2*": [{"step": "H2* → H2(g)", "values": "as above"}, {"step": "H2* → 2 H*", "rev-vdW-DF2": [-1.09, 0.55, 4.8, 5.8, 6.5], "r²SCAN+rVV10": [-1.23, 0.55, 4.8, 5.8, 6.5], "optB88-vdW": [-1.04, 0.57, 4.6, 5.6, 6.3], "RPBE": [-0.81, 0.66, 3.6, 4.8, 5.6], "bonds_at_the_saddle": "H–H 0.78 Å", "log10_prefactor": 10.6}, {"step": "H2* + Br* → HBr* + H*", "note": "Its top isn't a converged saddle, but is held where a learned potential's was.", "rev-vdW-DF2": [0.63, 1.51, -5.1, -2.3, -0.4], "r²SCAN+rVV10": [0.6, 1.56, -5.6, -2.8, -0.8], "optB88-vdW": [0.7, 1.52, -5.2, -2.4, -0.5], "RPBE": [0.72, 1.45, -4.5, -1.8, 0.0], "log10_prefactor": 10.9}], "N(CH3)2*": [{"step": "N(CH3)2* → CH3NCH2* + H*", "values": "as above"}, {"step": "N(CH3)2* → CH3N* + CH3*", "rev-vdW-DF2": [-0.42, 1.88, -5.5, -2.1, 0.2], "r²SCAN+rVV10": [-0.47, 1.97, -6.5, -3.0, -0.5], "optB88-vdW": [-0.47, 1.84, -5.1, -1.8, 0.5], "RPBE": [-0.35, 1.95, -6.3, -2.8, -0.4], "bonds_at_the_saddle": "C–N 2.12 Å", "log10_prefactor": 14.4}]}, "the_precursor_alone": {"about": "One dose and purge of the precursor on the clean face at 400 °C, in rev-vdW-DF2's simulation.", "gases_given_off_less_taken_up_per_nm2": {"TiBr3(g)": 54, "TiBr4(g)": -46, "AlBr3(g)": 7.4, "AlBr(g)": 0.12}, "left_on_each_nm2": {"Br*": 1.5}, "one_of_its_routes": "1/6 TiAl(s) + TiBr4(g) → 1/6 AlBr3(g) + 7/6 TiBr3(g)", "steps": [{"step": "TiBr4(g) → TiBr4*", "values": "as above"}, {"step": "TiBr4* → TiBr3* + Br*", "values": "as above"}, {"step": "TiBr3* → TiBr3(g)", "times": "7/6", "rev-vdW-DF2": [2.85, 2.85, -11.7, -6.6, -3.1], "r²SCAN+rVV10": [2.78, 2.78, -11.1, -6.1, -2.6], "optB88-vdW": [2.82, 2.82, -11.5, -6.4, -2.9], "RPBE": [1.8, 1.8, -0.6, 2.5, 4.7], "log10_prefactor": 18.4}, {"step": "TiAl(s) → Ti(s) + Al*", "times": "1/6", "reaction_energy_eV": {"rev-vdW-DF2": 1.06, "r²SCAN+rVV10": 1.22, "optB88-vdW": 1.03, "RPBE": 1.1}}, {"step": "Ti(s) → Ti*", "times": "1/6", "reaction_energy_eV": {"rev-vdW-DF2": 0.58, "r²SCAN+rVV10": 0.61, "optB88-vdW": 0.57, "RPBE": 0.46}}, {"step": "Al* + Br* → AlBr*", "times": "1/6", "values": "as above"}, {"step": "AlBr* + Br* → AlBr2*", "times": "1/6", "values": "as above"}, {"step": "AlBr2* + Br* → AlBr3*", "times": "1/6", "values": "as above"}, {"step": "AlBr3* → AlBr3(g)", "times": "1/6", "values": "as above"}, {"step": "Ti* + Br* → TiBr*", "times": "1/6", "rev-vdW-DF2": [-0.86, 0.04, 11.9, 11.9, 12.0], "r²SCAN+rVV10": [-0.97, 0.04, 11.8, 11.9, 12.0], "optB88-vdW": [-0.87, 0.01, 12.1, 12.1, 12.2], "RPBE": [-0.9, 0.0, 12.6, 12.5, 12.5], "bonds_at_the_saddle": "Ti–Br 4.16 Å", "log10_prefactor": 12.3}, {"step": "TiBr* + Br* → TiBr2*", "times": "1/6", "rev-vdW-DF2": [-0.72, 0.1, 11.1, 11.3, 11.4], "r²SCAN+rVV10": [-0.85, 0.11, 11.0, 11.2, 11.3], "optB88-vdW": [-0.72, 0.08, 11.3, 11.4, 11.6], "RPBE": [-0.69, 0.08, 11.3, 11.4, 11.6], "bonds_at_the_saddle": "Ti–Br 4.21 Å", "log10_prefactor": 12.2}, {"step": "TiBr2* + Br* → TiBr3*", "times": "1/6", "rev-vdW-DF2": [-0.26, 0.09, 11.2, 11.3, 11.5], "r²SCAN+rVV10": [-0.3, 0.1, 11.1, 11.3, 11.4], "optB88-vdW": [-0.25, 0.06, 11.5, 11.6, 11.7], "RPBE": [-0.16, 0.06, 11.5, 11.6, 11.7], "bonds_at_the_saddle": "Ti–Br 4.32 Å", "log10_prefactor": 12.2}]}, "by_thermodynamics": {"about": "Each reactant's most favourable overall reaction by itself or with the film, whatever its rate, among the calculated solids and this network's gases, by rev-vdW-DF2's free energy at 300 °C.", "TiBr4": "none", "Al(N(CH3)2)3": {"reaction": "86 TiAl(s) + [Al(N(CH3)2)3]2(g) → 44 TiAl2(s) + 6 Ti2N(s) + 18 TiH2(s) + 12 TiC(s)", "electronic energy, and free energy at 200, 300 and 400 °C with each gas at 1 bar, in eV": {"rev-vdW-DF2": [-54.39, -52.74, -51.76, -50.84], "r²SCAN+rVV10": [-57.4, -55.75, -54.76, -53.85], "optB88-vdW": [-54.2, -52.55, -51.57, -50.66], "RPBE": [-40.9, -39.25, -38.27, -37.35]}, "agreement": "The functionals agree on the sign at 300 °C, where they differ by up to 16.49 eV, or 34% of its mean size."}, "H2": {"reaction": "2 TiAl(s) + H2(g) → TiAl2(s) + TiH2(s)", "electronic energy, and free energy at 200, 300 and 400 °C with each gas at 1 bar, in eV": {"rev-vdW-DF2": [-1.23, -0.45, -0.31, -0.16], "r²SCAN+rVV10": [-1.34, -0.57, -0.42, -0.27], "optB88-vdW": [-1.23, -0.45, -0.31, -0.16], "RPBE": [-0.86, -0.08, 0.07, 0.22]}, "agreement": "The functionals disagree on the sign at 300 °C, where they differ by up to 0.49 eV, or 177% of its mean size."}}, "decomposition_in_the_gas": {"method": "Single points in Gaussian bases in our DFT code, on PBE0-D3(BJ) structures, for the single steps that a search with the learned potential OrbMol-v2 found likeliest. Saddles have transition-state theory's rates, and bonds that break without one a ceiling, from rejoining at every collision. The rates are for 10 Pa of the vapour in 100 Pa of N2, and are forward ones alone, so less is lost where the products rejoin. Surfaces, chains and routes of several steps aren't counted, and can be far faster. Against 5 measured rates of silanes' and aluminium alkyls' eliminations at high pressure, the rates were off by a mean factor of 18.1 in ωB97M-V, 19.8 in PBE0-D3(BJ) and 86.0 in r²SCAN-D4. As free-energy barriers, in ωB97M-V, 8 differences between them of over 0.2 eV (0.68 on average) were 29% off, and 100% had the right sign. So ωB97M-V missed our pass mark (tenfold, with differences under 50% off and 85% right in sign). No transition metal's rate was checked, nor the slowing at low pressure. These rates aren't in the simulation.", "TiBr4": {"fastest_at_400_°C": "TiBr4 → TiBr3 + Br", "doubts": ["Some of these results are doubtful; see the notes after them."], "log10 of a ceiling on the calculated channels' forward rate per second at 200, 300 and 400 °C": {"ωB97M-V": [-13.8, -9.1, -5.9], "PBE0-D3(BJ)": [-16.9, -11.6, -7.9], "r²SCAN-D4": [-20.5, -14.4, -10.3], "ωB97M(2)": [-18.9, -13.2, -9.3], "CCSD(T)": [-18.2, -12.6, -8.8]}, "notes_on_the_results": {"doubts": ["ωB97M-V's energy of TiBr4 → TiBr3 + Br is 44 kJ/mol below CCSD(T)'s 334 (both electronic), so the main value is unsure."]}}, "Al(N(CH3)2)3": {"fastest_at_400_°C": "Al(N(CH3)2)3 → AlH(N(CH3)2)2 + CH3NCH2", "doubts": ["These are the rates of the route through single Al(N(CH3)2)3 alone, and neither the vapour's rate nor a ceiling on it: at 300 °C it's mostly oligomers, which may decompose far faster by themselves.", "Some of these results are doubtful; see the notes after them."], "log10 of the calculated channels' forward rate per second at 200, 300 and 400 °C": {"ωB97M-V": [-10.5, -5.0, -1.2], "PBE0-D3(BJ)": [-9.6, -4.3, -0.5], "r²SCAN-D4": [-8.3, -3.2, 0.4], "ωB97M(2)": [-10.5, -5.0, -1.2], "CCSD(T)": [-10.8, -5.3, -1.4]}, "notes_on_the_results": {"doubts": ["The splitting of Al2(N(CH3)2)6 isn't counted as decomposition. In ωB97M-V, under 0.1% of the formula units in 10 Pa are single Al(N(CH3)2)3 at 100 °C, and 16.8% at 400 °C. The total lacks their reactions with each other, and the oligomers' own channels."]}}, "H2": {"fastest_at_400_°C": "H2 → 2 H", "log10 of a ceiling on the calculated channels' forward rate per second at 200, 300 and 400 °C": {"ωB97M-V": [-39.8, -31.6, -25.8], "PBE0-D3(BJ)": [-38.0, -30.1, -24.5], "r²SCAN-D4": [-39.4, -31.3, -25.6], "ωB97M(2)": [-39.8, -31.6, -25.8], "CCSD(T)": [-40.2, -31.9, -26.1]}}}}, "simulated_growth": {"about": "Simulated every 25 °C. Growth is the metal's atoms a nm² in the last cycle, and counts from 0.15. It's unlimited, as in chemical vapour deposition, if it's over 30 or if a dose of the precursor by itself still deposits over a quarter as much after 200 to 1,900 s of it, on the shared steps, which lack any traps or routes that this cycle's add. That deposit may then still be changing, by tenfold or more. What one reactant deposits otherwise is named at about that share, and etching is a net loss of the metal. Such rates assume an endless supply of gas. Self-limited growth needn't be saturated, since the cycle may clear the residues that stop a reactant by itself. A window is where growth is self-limited, the metal's share of the deposit is within 9 at.% of the film's, the precursor doesn't go on depositing with its residues, and no foreign solid is named. One is named only if it's favoured at the end of every dose (in unlimited growth, of the precursor's), among the elements and the incomplete set of compounds, nearly all binary, that were calculated. The face also has to hold over one atom a nm² of each of its foreign elements, even if only in whole ligands, so a solid may be favoured within a window too. Of several, the one that gains most for each of its atoms is named, though another may be more stable. Where the cycles swing, and no solid passes that test in all of them, one that passes it in over half of them is named. All four functionals put every checked deposition from a halide, a carbonyl or RuO4 too far uphill, by about half of its enthalpy's mean size, so a lack of growth, or etching, may be false even where they agree.", "doubt": "TiBr3 leaves as fast as its vapour pressure in the model allows at 200 °C in r²SCAN+rVV10; 200 to 225 °C in optB88-vdW. That rate is an upper bound, and the pressure can be several powers of ten off, so any etching, onset or end of growth there is unsure. At 350 to 375 °C in r²SCAN+rVV10 the cycles don't settle, but swing, and their mean is given. Such swings need the model's uniform layer, and may not be real. In rev-vdW-DF2 at 400 °C a dose converts or removes nearly all of the main solid in the one layer within reach, so with a deeper reach it might go on. Near or below the simulated amounts of C* and N*, DFT's layers rebuild the face or react, so their saturation is unsure, and a real face may go on reacting.", "rev-vdW-DF2": {"outcomes": {"50 to 250 °C": "no growth of TiAl, with solid TiC favoured", "275 to 375 °C": "etching, with solid TiC favoured", "400 to 650 °C": "etching, with solid C favoured; a dose converts or removes nearly all of the main solid within reach, so the amounts may depend on that assumed depth"}, "°C": [100, 150, 200, 250, 300, 350, 400], "Ti in a cycle": [0, 0.01, 0, -0.087, -0.27, -2.7, -7.5], "Al in a cycle": [0, 0, -0.0057, -0.087, -0.27, -2.7, -7.5], "Ti from the precursor alone": [0, -0.099, "etches all within reach", "etches all within reach", "etches all within reach", "etches all within reach"], "where_the_film_loses_almost_only_Al,_which_can't_last": "75 °C", "earlier_cycles_that_did_grow_where_the_last_doesn't,_if_ten_or_more": {"175 °C": 10}, "at_250_°C_where_the_cycles_give_no_growth": {"left_on_each_nm2": {"N*": 5.9, "H*": 3.9, "Al(N(CH3)2)2*": 0.86}}}, "r²SCAN+rVV10": {"°C": [100, 150, 200, 250, 300, 350, 400], "Ti in a cycle": [0, 0, -0.0086, -7.5], "Al in a cycle": [-0.0067, 0, -0.012, -7.5], "Ti from the precursor alone": [0, 0, -0.057, "etches all within reach", "etches all within reach", "etches all within reach", "etches all within reach"], "still_changing_in_the_last_cycle": "200 °C", "where_the_film_loses_almost_only_Al,_which_can't_last": "100 °C", "where_the_layer_swings_from_cycle_to_cycle_so_that_the_last_ones'_mean_is_given": "350 to 375 °C"}, "optB88-vdW": {"outcomes": {"50 to 250 °C": "no growth of TiAl, with solid TiC favoured", "275 to 325 °C": "etching, with solid TiC favoured", "350 to 375 °C": "etching, with solid TiC favoured; a dose converts or removes nearly all of the main solid within reach, so the amounts may depend on that assumed depth", "400 to 650 °C": "etching, with solid C favoured; a dose converts or removes nearly all of the main solid within reach, so the amounts may depend on that assumed depth"}, "°C": [100, 150, 200, 250, 300, 350, 400], "Ti in a cycle": [0, 0.0075, 0, -0.082, -0.47, -4.7, -7.5], "Al in a cycle": [0, 0, -0.0093, -0.082, -0.47, -4.7, -7.5], "Ti from the precursor alone": [0, -0.011, "etches all within reach", "etches all within reach", "etches all within reach", "etches all within reach"], "still_changing_in_the_last_cycle": "200 °C", "earlier_cycles_that_did_grow_where_the_last_doesn't,_if_ten_or_more": {"175 °C": 13}, "at_250_°C_where_the_cycles_give_no_growth": {"left_on_each_nm2": {"N*": 5.9, "H*": 3.5, "Ti*": 0.69}}}, "RPBE": {"outcomes": {"50 to 75 °C": "no growth of TiAl, with solid TiC favoured", "100 °C": "no growth of TiAl", "125 to 175 °C": "etching", "200 °C": "etching; a dose converts or removes nearly all of the main solid within reach, so the amounts may depend on that assumed depth", "225 to 325 °C": "etching, with solid C favoured; a dose converts or removes nearly all of the main solid within reach, so the amounts may depend on that assumed depth", "350 to 525 °C": "etching; a dose converts or removes nearly all of the main solid within reach, so the amounts may depend on that assumed depth", "550 to 650 °C": "etching; a dose converts or removes nearly all of the main solid within reach, so the amounts may depend on that assumed depth; the co-reactant by itself, from the clean face, goes on depositing its own metal"}, "°C": [100, 150, 200, 250, 300, 350, 400], "Ti in a cycle": [-0.081, -1.4, -4.4, -7.5, -7.5, -7.5, -7.5], "Al in a cycle": [-0.081, -1.4, -4.4, -7.5, -7.5, -7.5, -7.5], "Ti from the precursor alone": [-0.049, "etches all within reach", "etches all within reach", "etches all within reach", "etches all within reach", "etches all within reach", "etches all within reach"], "where_the_film_loses_almost_only_Al,_which_can't_last": "50 °C", "at_100_°C_where_the_cycles_give_no_growth": {"left_on_each_nm2": {"TiBr2*": 3.0, "Al(N(CH3)2)2*": 0.52, "H*": 0.45, "Ti*": 0.24}}}, "rev-vdW-DF2, if every adsorbate crowds every other": {"50 to 100 °C": "no growth of TiAl", "125 to 275 °C": "no growth of TiAl, with solid TiC favoured", "300 to 375 °C": "etching, with solid TiC favoured", "400 to 625 °C": "etching, with solid C favoured; a dose converts or removes nearly all of the main solid within reach, so the amounts may depend on that assumed depth", "650 °C": "etching, with solid C favoured; a dose converts or removes nearly all of the main solid within reach, so the amounts may depend on that assumed depth; the co-reactant by itself, from the clean face, goes on depositing its own metal"}, "rev-vdW-DF2, if a metal atom can join or leave the film with one halogen, as at a kink": {"50 to 225 °C": "no growth of TiAl, with solid TiC favoured", "250 to 350 °C": "etching, with solid TiC favoured", "375 to 650 °C": "etching, with solid C favoured; a dose converts or removes nearly all of the main solid within reach, so the amounts may depend on that assumed depth"}}, "one_simulated_cycle": {"about": "Cycle 100 of rev-vdW-DF2's simulation at 400 °C, on each nm². Only the largest amounts are given.", "doses": [{"dose": "TiBr4", "gases_given_off_less_taken_up": {"TiBr3(g)": 53, "TiBr4(g)": -46, "AlBr3(g)": 7.7, "AlBr(g)": 0.1, "H2(g)": 0.0066}, "left_after_its_purge": {"C*": 12, "N*": 7.9}, "change_in_solids": {"TiAl(s)": -7.5}}, {"dose": "Al(N(CH3)2)3", "gases_given_off_less_taken_up": {"CH3NCH2(g)": 2.1, "AlH(N(CH3)2)2(g)": 1.1, "[Al(N(CH3)2)3]2(g)": -0.84, "H2(g)": 0.54, "Al(N(CH3)2)3(g)": 0.23, "Al(N(CH3)2)2Br(g)": 0.015, "C2H2(g)": 0.0095}, "left_after_its_purge": {"C*": 12, "N*": 7.9, "Al*": 0.33}, "change_in_solids": {}}, {"dose": "H2", "gases_given_off_less_taken_up": {"H2(g)": -0.019, "C2H2(g)": 0.0098}, "left_after_its_purge": {"C*": 12, "N*": 7.9, "Al*": 0.33}, "change_in_solids": {}}], "atoms_still_piling_up_in_each_cycle": {"N": 0.02}}, "simulated_window_up_to_400_°C": {"rev-vdW-DF2": "none", "r²SCAN+rVV10": "none", "optB88-vdW": "none", "RPBE": "none", "agreement": "No functional has one.", "rev-vdW-DF2, if every adsorbate crowds every other": "none", "rev-vdW-DF2, if a metal atom can join or leave the film with one halogen, as at a kink": "none"}}